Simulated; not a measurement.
{"molecule": "TaO2", "what": "The cross section and rate for the ionisation of tantalum dioxide by electrons, with its polarisability, in the gas", "formula": "O2Ta", "about": "Each species is calculated as one molecule in vacuum, in its lowest form found. Molecules are chosen to fill series, and some have never been made.", "series": ["The ions of MO2, in the gas"], "method": {"structure": "The lowest form found of the neutral, a doublet, from starts that the learned potential OrbMol-v2 proposed. It was relaxed in ωB97X-D3(BJ), in PySCF.", "cross_section": "The binary-encounter-Bethe (BEB) model of Kim and Rudd (Phys. Rev. A 50, 3954), a formula with no fitted constant, on the binding and kinetic energies of Hartree–Fock orbitals from PySCF 2.15.1. Those are in def2-TZVP. The level with the largest share (100%) of the orbital that ωB97X-D3(BJ)'s ion lacks is moved to ωB97M-V's vertical ionisation energy, as is any that lies above that, and the others keep Hartree–Fock's energies, which are often too deep. The rates depend strongly on those levels, so they're rougher than the peak. It's the total over all the ions that a collision gives, but leaves out excitation followed by autoionisation. Orbitals of like energies are listed together. Atoms beyond Ne have that basis uncontracted, and SBKJC core potentials, after Huo and Kim (Chem. Phys. Lett. 319, 576). Ionisation from those cores is left out.", "on_G₀W₀'s_levels": "The same sum, on ωB97X-D3(BJ)'s orbitals in that basis, with their binding energies from PySCF's G₀W₀ (density-fitted, by analytic continuation), and with no level moved. Each estimates a band of the photoelectron spectrum, without spin–orbit coupling, though beyond about 20 eV a real band often breaks up into satellites. Levels that DFT puts deeper than 40 eV only keep DFT's energies, and are marked so. A level's make-up is Löwdin's, in the free atoms' orbitals. Each spin has levels of its own, which only roughly stand for the ion's multiplets.", "dipole_and_polarisability": "ωB97M-V without its VV10 term, in PySCF, with all electrons in x2c-TZVPPall and diffuse functions. The polarisability is the electronic part alone, from the dipole in small static fields."}, "checks_against_measurements": ["On 1 measured peak cross section of a transition metal's compound, BEB on Hartree–Fock's levels is off by 0.30 Å² (2.0%), but that is too few to judge. BEB on G₀W₀'s levels is off by 9.7%.", "The rates, and the cross sections away from the peak, aren't checked.", "On 23 measured first photoelectron bands of transition metals' compounds (mostly closed shells), G₀W₀ is off by a mean of 0.25 eV (2.6%) and at most 0.7 eV, which passes the limit of 5% that was set beforehand. Their deeper levels aren't checked.", "On 16 measured polarisabilities (of hydrides, halides, three metallocenes and OsO4), ωB97M-V is off by a mean of 0.31 Å³ (3.6%), which passes the limit of 6% that was set beforehand, as do its trends. It had no case like this one, so this counts as unchecked."], "vertical_ionisation_energy_eV": {"ωB97M-V": 8.69, "PBE0-D3(BJ)": 8.81, "r²SCAN-D4": 8.81, "B2GP-PLYP-D3(BJ)": 8.56, "CCSD(T)": 8.55}, "Hartree–Fock_orbitals_[binding_eV,kinetic_eV,electrons]": [[9.3, 19.5, 1, "moved to the ionisation energy"], [11.8, 59.9, 1], [12.3, 62.5, 1], [12.4, 48.3, 1], [12.9, 47.5, 1], [13.0, 59.0, 1], [13.5, 54.6, 1], [13.5, 62.0, 1], [13.9, 53.6, 1], [14.2, 61.0, 1], [14.7, 62.5, 1], [15.0, 53.9, 2], [32.2, 80.6, 2], [32.9, 82.1, 2], [50.2, 47.7, 1], [51.5, 46.0, 4], [52.3, 45.6, 1], [89.9, 35.8, 2], [559.0, 794.6, 4]], "BEB_cross_section_Å²": {"10 eV": 0.162, "12 eV": 0.411, "15 eV": 1.17, "20 eV": 2.84, "30 eV": 4.95, "50 eV": 6.68, "70 eV": 7.2, "100 eV": 7.19, "200 eV": 6.01, "500 eV": 3.7, "1000 eV": 2.29}, "its_peak": {"eV": 83, "Å²": 7.26}, "BEB_rate_coefficient_for_Maxwellian_electrons_m³_per_s": {"kT = 2 eV": {"value": 2.4e-16, "with_the_methods'_highest_and_lowest_ionisation_energies": [2.3e-16, 2.6e-16]}, "kT = 3 eV": {"value": 1.7e-15, "with_the_methods'_highest_and_lowest_ionisation_energies": [1.7e-15, 1.8e-15]}, "kT = 5 eV": {"value": 1e-14, "with_the_methods'_highest_and_lowest_ionisation_energies": [1e-14, 1.1e-14]}, "kT = 10 eV": {"value": 5.1e-14, "with_the_methods'_highest_and_lowest_ionisation_energies": [5.1e-14, 5.2e-14]}}, "on_G₀W₀'s_levels": {"G₀W₀_levels_[binding_eV,kinetic_eV,electrons,make-up]": [[8.8, 20.8, 1, "60% Ta 6s, 31% Ta 5d"], [10.6, 64.2, 2, "98% O 2p"], [11.9, 53.5, 2, "78% O 2p"], [11.9, 62.7, 2, "80% O 2p"], [12.4, 52.3, 2, "70% O 2p, 30% Ta 5d"], [12.8, 61.6, 2, "70% O 2p"], [13.2, 52.6, 2, "70% O 2p, 27% Ta 5d"], [27.3, 82.9, 4, "81% O 2s"], [46.1, 46.2, 5, "96% Ta 5p", "DFT's"], [46.5, 45.6, 1, "92% Ta 5p", "DFT's"], [80.3, 36.3, 2, "97% Ta 5s", "DFT's"], [522.5, 793.9, 4, "100% O 1s", "DFT's"]], "BEB_cross_section_Å²": {"10 eV": 0.147, "12 eV": 0.487, "15 eV": 1.71, "20 eV": 3.61, "30 eV": 5.93, "50 eV": 7.83, "70 eV": 8.37, "100 eV": 8.3, "200 eV": 6.87, "500 eV": 4.19, "1000 eV": 2.58}, "its_peak": {"eV": 80, "Å²": 8.41}, "BEB_rate_coefficient_for_Maxwellian_electrons_m³_per_s": {"kT = 2 eV": 3e-16, "kT = 3 eV": 2.2e-15, "kT = 5 eV": 1.3e-14, "kT = 10 eV": 6.2e-14}, "agreement": "Its first level, at 8.76 eV, is 1% above ωB97M-V's vertical ionisation energy. Its peak is 16% above that on Hartree–Fock's levels, and its rate at kT = 3 eV is 29% above theirs."}, "in_ωB97M-V": {"dipole_moment_D": 5.62, "mean_polarisability_Å³": 9.81}, "atoms_in_ωB97X-D3(BJ)_Å": "Ta 0.000 0.000 0.000; O -0.135 -1.694 0.255; O 1.403 0.515 0.848", "run_times": ["ωB97X-D3(BJ) relaxations of a neutral species, with its vibrations, and its single points in four functionals and with spin–orbit coupling, and its ions at that structure, its Hartree–Fock orbitals and its dipole in small fields, in PySCF (3 atoms): 322 s on 4 vCPUs (AMD EPYC).", "ωB97X-D3(BJ) single points of a neutral and its cation, with the neutral's Hartree–Fock orbitals and G0W0 levels, in PySCF (3 atoms): 26 s on 4 vCPUs (AMD EPYC)."]}